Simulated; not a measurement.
{"fragment": "CHCHCCHCH", "formula": "C5H4", "face": "C49-TiSi₂(021)", "about": "Part of a network of reactions for the thermal atomic layer deposition of TiSi2 on itself. The slab was cut from the crystal at rev-vdW-DF2's lattice (a = 3.537, b = 13.585, c = 3.572 Å), and is 8.6 Å thick, with its lowest 56% of atoms held and Si outermost. In rev-vdW-DF2 it had the lowest surface energy, by only 0.1%, of 34 endings of 9 low-index faces that aren't polar, each in its smallest cell, at chemical potentials midway between those of the film's equilibria with its two neighbouring solids. In rev-vdW-DF2's tests of this slab with Cl, CO and an adatom, a finer k-mesh than the energies' moved an energy of adsorption by up to 0.010 eV (0.7%), a wider cell (where the site was the same) by 0.01 eV (0.8%), and more held layers by 0.04 eV (3.3%), where the percentages are of those energies' mean size. By rev-vdW-DF2's static energies this ending would take up more Si even at the film's Si-poor limit, so a lone fragment here binds to a face that would probably be partly covered. The solid TiSi2 of a cycle's reactions is the usual form, against which this one's static energy is -0.015 eV an atom in rev-vdW-DF2. The film is taken to be this form of the crystal, though it may grow in another, or be amorphous.", "method": "Plane-wave PAW DFT. rev-vdW-DF2 made the structures and vibrations, from starts that learned potentials proposed, and r²SCAN+rVV10, optB88-vdW and RPBE are single points on those structures. optB88-vdW is close kin to rev-vdW-DF2, so their agreement shows little, and RPBE has no dispersion, so it binds large fragments too weakly. A star marks what is adsorbed. Each fragment is alone in its cell on a clean face, where a film that grows is crowded and rough. Energies are electronic, with no zero-point energy unless they say so. The slab is Ti30Si60, with its lowest 50 atoms held, in a cell of 1.36 nm² by 25 Å, with a dipole correction. Its k-mesh is 2×2 shifted for structures and 3×3 for energies, which are extrapolated from a Gaussian smearing of 0.2 eV. Each energy had a search for lower electronic states. rev-vdW-DF2's also tested for a magnet, and the other methods have spin only where it found one. Free molecules and solids were relaxed in rev-vdW-DF2 too, in cells and meshes of their own, and each method has one cutoff for them and the slab. Atoms count as bonded within 1.22 times the sum of their covalent radii plus 0.1 Å, and hollows of different stacking aren't told apart. Wavenumbers are with the slab held still, so by the reduced mass the stretch of a bond to one of its atoms is too low, by up to about half where that atom is much the lighter.", "search": "The learned potential PET-MAD relaxed 112 starts, which were made by docking it at random sites. It then tried 96 changes to the lowest. Another learned potential relaxed 144 more starts. DFT relaxed 5 of the proposed structures.", "known_errors": ["Against 9 binding energies of H, O and small molecules on Ru, Rh and Ir, derived from measurements, the mean absolute error was 0.33 eV (29% of the mean size) in rev-vdW-DF2, 0.49 (43%) in r²SCAN+rVV10, 0.33 (29%) in optB88-vdW and 0.29 (25%) in RPBE. In rev-vdW-DF2, all of them were too strong. RPBE's error is mostly that of NH₃ and two alkanes, which it binds too weakly or not at all. In rev-vdW-DF2, 7 differences between them of over 0.2 eV (0.61 on average) were 25% off, and 100% had the right sign. So rev-vdW-DF2 missed our pass mark (0.2 eV and 25%, with differences under 50% off and 85% right in sign). Trends between faces are barely tested. No measured case had a halogen, a precursor or a large ligand, or was on Mo or a compound.", "A random 75 early fragments were searched again, about three times as hard and from another seed. In rev-vdW-DF2 that found a state over 0.1 eV lower (3% of a mean formation energy) in 6 of them, by at most 0.8 eV. The larger ones among them had had about 50 to 65 starts on PET-MAD, where later ones have 112."], "first_starts_that_became_something_else_on_PET-MAD": {"cyclo[C(CHCH)CHCH]*": 6, "CHCHCCCH* + H*": 3, "cyclo[CCH(CH)CHCH]*": 1}, "formation_energy_eV": {"reaction": "5 CH4(g) → CHCHCCHCH* + 8 H2(g)", "rev-vdW-DF2": 4.57, "r²SCAN+rVV10": 5.23, "optB88-vdW": 4.6, "RPBE": 6.38, "range": "1.81 eV, 35% of their mean size (0.66 eV without RPBE)", "signs": "agree"}, "in_rev-vdW-DF2": {"bonded": "C to 1 Si and 1 Ti (×3); C to 1 Ti (×2)", "bonds_to_the_slab_Å": {"C1–Si(s)": [1.87], "C1–Ti(s)": [2.41], "C3–Ti(s)": [2.43], "C5–Si(s)": [1.88], "C5–Ti(s)": [2.4], "C6–Ti(s)": [2.35], "C8–Si(s)": [1.86], "C8–Ti(s)": [2.33]}, "own_bonds_Å": {"C1–H2": 1.1, "C1–C3": 1.39, "C3–H4": 1.1, "C3–C5": 1.49, "C5–C6": 1.43, "C6–H7": 1.1, "C6–C8": 1.43, "C8–H9": 1.1}, "bader_charge_e": -2.73, "bader_charges_e": {"C1": -0.84, "H2": 0.05, "C3": -0.12, "H4": 0.04, "C5": -0.88, "C6": -0.1, "H7": 0.05, "C8": -0.95, "H9": 0.03}, "work_function_eV": {"clean": 4.95, "with_it": 4.52}, "d_band_centre_of_the_bonded_atoms_when_clean_eV": 1.01, "largest_move_of_a_slab_atom_Å": 0.39, "wavenumbers_cm-1": "174 248 270 310 373 432 457 504 514 614 690 731 749 867 910 970 1078 1172 1233 1238 1311 1347 1409 2974 2983 2991 3019", "poses_and_their_eV_above_it_on_the_structures_mesh": [["C to 1 Si and 1 Ti (×3); C to 1 Ti (×2)", 0.0], ["C to 1 Si and 1 Ti (×2); C to 1 Ti (×2); C to 1 Si and 2 Ti", 0.11], ["C to 1 Si and 1 Ti (×2); C to 1 Ti; C to 1 Si and 2 Ti; H to 1 Ti", 0.22], ["C to 1 Si and 1 Ti (×2); C to 1 Ti (×2); C to 1 Si and 2 Ti", 0.24], ["C to 1 Si and 1 Ti (×3)", 0.57]], "structure_Å": "C1 0.00 0.00 0.96; H2 -0.76 0.59 1.50; C3 1.30 0.38 1.29; H4 1.36 1.18 2.03; C5 2.63 -0.08 0.83; C6 3.24 -1.30 1.26; H7 2.64 -1.94 1.93; C8 4.56 -1.72 0.94; H9 4.83 -2.69 1.38; Ti(s) 0.91 1.04 -1.01; Si(s) -0.82 -1.03 -0.37; Ti(s) 3.47 -1.29 -1.07; Si(s) 3.65 1.30 0.05; Si(s) 5.92 -0.78 0.10"}, "run_times": ["a search for a fragment's poses with the learned potential PET-MAD (99 atoms): 700 s on 16 vCPUs (AMD EPYC).", "relaxations with a learned potential, and not DFT (99 atoms): 23 s on one shared H100.", "rev-vdW-DF2 relaxation of a slab, 6 runs (90 to 99 atoms): 52 to 292 s each on 16 vCPUs (AMD EPYC, Intel Xeon).", "rev-vdW-DF2 single point on a slab, with a search for lower electronic states, 3 runs (90 to 99 atoms): 31 to 397 s each on 16 vCPUs (AMD EPYC, Intel Xeon).", "r²SCAN+rVV10 single point on a slab, with a search for lower electronic states, 2 runs (90 to 99 atoms): 119 to 133 s each on 16 vCPUs (AMD EPYC).", "optB88-vdW single point on a slab, with a search for lower electronic states, 2 runs (90 to 99 atoms): 33 to 118 s each on 16 vCPUs (AMD EPYC, Intel Xeon).", "RPBE single point on a slab, with a search for lower electronic states, 2 runs (90 to 99 atoms): 44 to 76 s each on 16 vCPUs (AMD EPYC, Intel Xeon).", "rev-vdW-DF2 force constants of an adsorbate by finite differences in the DFT code, 2 runs (99 atoms): 466 to 860 s each on 16 vCPUs (AMD EPYC, Intel Xeon)."]}